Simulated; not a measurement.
{"fragment": "CCHC", "formula": "C3H", "covered_by": "O*, 8 in the cell, or 7.9 a nm²", "face": "Rh(111)", "about": "Part of a network of reactions for the thermal atomic layer deposition of Rh on itself. The slab was cut from the crystal at rev-vdW-DF2's lattice (a = 3.811 Å), and is 6.6 Å thick, with its lowest 50% of atoms held. In rev-vdW-DF2's tests of this slab with Cl, CO and an adatom, a finer k-mesh than the energies' moved an energy of adsorption by up to 0.01 eV (0.6%), a wider cell (where the site was the same) by 0.04 eV (2.1%), and more held layers by 0.06 eV (3.0%), where the percentages are of those energies' mean size. The clean slab has no moment in rev-vdW-DF2, but r²SCAN+rVV10 has a magnetic state that is 3 meV an atom lower, which isn't used.", "method": "Plane-wave PAW DFT in our DFT code. rev-vdW-DF2 made the structures and vibrations, from starts that learned potentials proposed, and r²SCAN+rVV10, optB88-vdW and RPBE are single points on those structures. optB88-vdW is close kin to rev-vdW-DF2, so their agreement shows little. RPBE has no dispersion, so it binds large fragments too weakly, to the slab and to each other. A star marks what is adsorbed. Energies are electronic, with no zero-point energy unless they say so. PET-MAD ran with D3 dispersion. The slab is Rh64, with its lowest 32 atoms held, in a cell of 1.01 nm² by 22.5 Å, with a dipole correction. Its k-mesh is 2×2 shifted for structures and 3×3 shifted for energies, which are extrapolated from a Gaussian smearing of 0.2 eV. Each energy had a search for lower electronic states. rev-vdW-DF2's also tested for a magnet, and the other methods have spin only where it found one. In a bond or a structure the slab's atoms are marked (s) and the layer's (l), and z is from the slab's highest atom under the layer alone. Atoms count as bonded within 1.22 times the sum of their covalent radii plus 0.1 Å, and hollows of different stacking aren't told apart. Wavenumbers are with the slab held still, so by the reduced mass the stretch of a bond to one of its atoms is too low, by up to about half where that atom is much the lighter. The layer is held still too, so the stretch of a heavy atom's bond to one of its light atoms can be several times too low. The layer's copies are spectators, and whatever the equation names is added to them. Every structure has that same count, which stay whole on the slab but are arranged anew, and its energy is taken against the layer alone, as its own search arranged it, which needn't be the lowest way. What is added can squeeze the spectators into the rest of a small cell, which can cost more than on a wide face at this coverage. Only a metal atom that is added, bare or in a complex, may bond to spectators, and not if one of its ligands is their like. Any other bond to one counts as another species, and so as another step. Whether such a layer would form, or last at a process's temperature, isn't tested here.", "the_layer_alone_in_rev-vdW-DF2": {"copies_by_their_bonds": {"O to 3 Rh": 8}}, "known_errors": ["Against 9 binding energies of H, O and small molecules on Ru, Rh and Ir, derived from measurements, the mean absolute error was 0.33 eV (29% of the mean size) in rev-vdW-DF2, 0.49 (43%) in r²SCAN+rVV10, 0.33 (29%) in optB88-vdW and 0.29 (25%) in RPBE. In rev-vdW-DF2, all of them were too strong. RPBE's error is mostly that of NH₃ and two alkanes, which it binds too weakly or not at all. In rev-vdW-DF2, 7 differences between them of over 0.2 eV (0.61 on average) were 25% off, and 100% had the right sign. So rev-vdW-DF2 missed our pass mark (0.2 eV and 25%, with differences under 50% off and 85% right in sign). Trends between faces are barely tested. No measured case had a halogen, a precursor or a large ligand, or was on Mo or a compound.", "That check is of clean faces. Among spectators only two values were checked, water's binding among O on Ru and CO's barrier to burning among O on Rh (with 0.44 of a layer, against the measured 0.5), and the mean absolute error was 0.18 eV (20% of the mean size) in rev-vdW-DF2, 0.33 (37%) in r²SCAN+rVV10, 0.18 (21%) in optB88-vdW and 0.27 (30%) in RPBE. These are too few for a pass.", "A lower arrangement may exist. A fragment that is no step's reactant has seldom had such a start.", "Of 161 random states and tops on covered faces, a search twice as long from another seed found one lower by over 0.1 eV for 29 (18%), by 1.12 eV at most, and only a higher one for 25. It found one for 1 of the 2 that had none.", "In 14 random cases with no spin in the narrower cells, VASP's r²SCAN+rVV10 gave the saddles' heights over their two ends within 0.008 eV of this program's on average (1.0% of their mean size), and 0.04 eV at worst."], "search": "The learned potential PET-MAD relaxed 56 starts, and then 32 changes to the lowest. Some were set aside, as it broke up (5 starts); it bonded to a spectator (2 starts); a spectator rose out of contact with the slab (2 starts). Another learned potential relaxed the lowest again. DFT relaxed 4 of the proposed structures.", "reaction": "3 CH4(g) → CCHC* + 5.5 H2(g)", "its_energy_eV": {"covered": {"rev-vdW-DF2": 5.61, "r²SCAN+rVV10": 5.88, "optB88-vdW": 5.8, "RPBE": 6.78, "range": "1.17 eV, 19% of their mean size (0.27 eV without RPBE)", "signs": "agree"}, "clean": {"rev-vdW-DF2": 3.86, "r²SCAN+rVV10": 4.15, "optB88-vdW": 4.0, "RPBE": 4.9}}, "rise_from_the_clean_face_eV": {"rev-vdW-DF2": 1.75, "r²SCAN+rVV10": 1.73, "optB88-vdW": 1.8, "RPBE": 1.89, "range": "0.16 eV, 9% of their mean size (0.07 eV without RPBE)", "signs": "agree"}, "in_rev-vdW-DF2": {"bonded": "C to 3 Rh (×2); C to 1 Rh", "bonded_on_the_clean_face": "C to 3 Rh (×2); C to 1 Rh", "bonds_to_the_slab_Å": {"C1–Rh(s)": [1.96, 2.0, 2.04], "C2–Rh(s)": [2.17], "C4–Rh(s)": [1.94, 2.01, 2.07]}, "own_bonds_Å": {"C1–C2": 1.44, "C2–H3": 1.09, "C2–C4": 1.44}, "bader_charge_e": -0.47, "bader_charges_e": {"C1": -0.28, "C2": -0.02, "H3": 0.12, "C4": -0.28}, "work_function_eV": {"the_layer_alone": 6.42, "with_it": 5.97}, "wavenumbers_cm-1": "300 330 441 472 522 538 643 820 1058 1155 1185 3054", "to_the_nearest_spectators_Å": ["C1–O(l) 3.06", "C1–O(l) 3.26", "C4–O(l) 3.29"], "structure_Å": "C1 0.00 0.00 1.21; C2 -1.18 -0.39 1.93; H3 -1.20 -1.14 2.74; C4 -2.35 0.07 1.22; Rh(s) 1.45 -0.82 0.09; Rh(s) 0.17 1.51 -0.03; Rh(s) -1.18 -0.92 -0.18; Rh(s) -3.79 -0.80 0.13; Rh(s) -2.50 1.50 -0.09; O(l) 0.09 3.06 1.24; O(l) 2.82 -1.65 1.23; O(l) -5.17 -1.62 1.24"}, "run_times": ["a search for a fragment's layers with the learned potential PET-MAD (84 atoms): 712 s on 16 vCPUs (AMD EPYC).", "anneals by molecular dynamics, and relaxations with a learned potential, and not DFT (72 atoms): 113 s on one shared H100.", "relaxations with a learned potential, and not DFT, 2 runs (72 to 76 atoms): 1 s each on one shared H100.", "rev-vdW-DF2 relaxation of a slab in our DFT code, 9 runs (72 to 76 atoms): 29 to 117 s each on 16 vCPUs (AMD EPYC, Intel Xeon).", "rev-vdW-DF2 single point on a slab in our DFT code, with a search for lower electronic states, 3 runs (72 to 76 atoms): 22 to 1,266 s each on 16 vCPUs (AMD EPYC, Intel Xeon).", "a search for a fragment's poses with the learned potential PET-MAD (68 atoms): 337 s on 16 vCPUs (AMD EPYC).", "a search for a fragment's poses among spectators with the learned potential PET-MAD (76 atoms): 176 s on 16 vCPUs (AMD EPYC).", "r²SCAN+rVV10 single point on a slab in our DFT code, with a search for lower electronic states, 2 runs (72 to 76 atoms): 107 to 381 s each on 16 vCPUs (AMD EPYC, Intel Xeon).", "optB88-vdW single point on a slab in our DFT code, with a search for lower electronic states, 2 runs (72 to 76 atoms): 33 to 50 s each on 16 vCPUs (AMD EPYC).", "RPBE single point on a slab in our DFT code, with a search for lower electronic states, 2 runs (72 to 76 atoms): 30 to 48 s each on 16 vCPUs (AMD EPYC).", "rev-vdW-DF2 force constants of an adsorbate by finite differences in our DFT code (76 atoms): 329 s on 16 vCPUs (AMD EPYC)."]}